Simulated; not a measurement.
{"formula": "ZnCr2O4", "space_group": "Fd-3m", "property": "the optical frequencies, with the atoms that move in each", "method": {"name": "lattice dynamics at Γ, starting from the crystal as relaxed in PBE+U (U = 2.8 eV on Cr)", "program": "our DFT code", "run_in": "PBE+U", "as_run": ["Our DFT code calculated the vibrations at Γ by perturbation theory in PBE+U, for the relaxed crystal, in its magnetic order and averaged over that order's domains."], "in_general": "The harmonic frequencies at the zone centre of the primitive cell are calculated in the ground state's own method and magnetic order, for a metal or an insulator. They leave out the longitudinal shift, anharmonicity and the rest of the zone, so they can't show that a crystal is stable. Against 15 or more crystals' measurements, r²SCAN's and HSE06's highest frequency was typically 2 or 3% off, more if soft. Our DFT code gives the force constants, or VASP the forces on displaced atoms, from which our own scripts take them. The scripts impose the crystal's symmetry and the acoustic sum rule, and find the modes."}, "values": {"lowest_optical_vibration_at_Γ_in_cm⁻¹": 173, "highest_vibration_at_Γ_without_the_longitudinal_shift_in_cm⁻¹": 643}, "structure": {"origin_choice": 2, "cell": {"a": 8.427}, "sites": [["Zn", "8a", 0.125, 0.125, 0.125], ["Cr", "16d", 0.5, 0.5, 0.5], ["O", "32e", 0.2615, 0.2615, 0.2615]], "relaxed_in": "PBE+U (U = 2.8 eV on Cr)", "starting_structure": "a measured one from the Crystallography Open Database"}, "notes_on_the_results": {"notes": ["Our DFT code calculated the vibrations at Γ by perturbation theory in PBE+U, for the relaxed crystal, in its magnetic order and averaged over that order's domains.", "Optical vibrations at Γ in cm⁻¹, each with the element that has the largest share of its kinetic energy: 173 (×3, 96% Zn), 177 (×3, 59% Zn), 201 (×3, 79% Cr), 299 (×2, 98% Cr), 347 (×3, 70% Cr), 413 (×3, 100% O), 433 (×2, 100% O), 439 (93% Cr), 441 (×3, 79% O), 467 (×2, 98% O), 470 (×3, 67% O), 475 (×3, 97% O), 568 (×3, 99% O), 573 (×3, 76% O), 615 (93% O), 643 (100% O). In a polar crystal these are the transverse frequencies.", "Each element's frequency in cm⁻¹, if one of its atoms moved in every primitive cell, all in step, with the other atoms held, as a root mean square over sites and directions: Zn 192, Cr 334 and O 477. The root mean square of all the frequencies at Γ, with the three acoustic ones as zero, is 409 cm⁻¹."]}, "run_times": {"this_calculation": ["Our DFT code, PBE+U DFPT Γ-point phonons with their ground state (28 atoms, 64 k-points, spin-polarised): 63 min on 16 vCPUs (Intel Xeon)."]}}